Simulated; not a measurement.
{"formula": "Ta2PdS6", "space_group": "C2/m", "property": "point defect", "of": {"defect": "Mo on Ta's site"}, "method": {"name": "HSE06 supercell at one k-point, with the atoms held where r²SCAN+rVV10 left them after a search in PBEsol, and corrected for its size", "program": "VASP 6.6.1, with our DFT code for the band gap and the permittivities, our DFT code for the step to the valence-band top, and pydefect 0.10.1 for the correction", "known_error": "Twenty donors' levels were 0.13 eV from measured ones on average, but the eight deeper than 0.1 eV were 0.3 off and the worst 1.2; those tests had no host whose gap r²SCAN closes. Any check of this hybrid's levels against measurement, here or in the notes, used r²SCAN's step from the supercell's highest filled level to the valence-band top. None was repeated with the hybrid's own step, which is used here. That step is calculated in our DFT code, and is taken to be the same in VASP."}, "notes": ["Charges from +1 to −1 were calculated, in a supercell of 54 atoms whose images lie 9.8 Å apart. There, at one mean-value k-point, away from Γ, VASP relaxed eleven defect structures with PBEsol, and then, with r²SCAN+rVV10, the best at each charge that the defect held. A relaxation stops, often at its first step in the second functional, once it is predicted to gain under 4 meV more in the first or 8 meV in the second, and that gain is counted. One that runs out of steps may have up to 50 meV left. The size correction (after Kumagai and Oba) uses a static permittivity of 6 to 62 by axis, from our DFT code's perturbation theory with r²SCAN. That functional gives this crystal next to no gap, so the permittivity is a rough one, from a coarse k-mesh that avoids the points of high symmetry, and with the response to a field in HSE06.", "Only the nearest neighbours are listed, so longer bonds may be left out.", "The values leave out spin–orbit coupling."], "caution": "Some of these results are doubtful; see the notes after them.", "values": {"host_band_gap_eV": 0.3, "stable_charges": [0], "further_charges_may_be_stable": true, "transition_levels": []}, "structure": {"cell": {"a": 11.893, "b": 3.278, "c": 9.992, "beta": 115.71}, "sites": [["Pd", "2a", 0, 0, 0], ["Ta", "4i", 0.3151, 0, 0.7059], ["S", "4i", 0.0128, 0, 0.241], ["S", "4i", 0.2172, 0, 0.1277], ["S", "4i", 0.3397, 0, 0.4592]], "relaxed_in": "r²SCAN+rVV10", "starting_structure": "a measured one from the Crystallography Open Database"}, "ground_state": {"method": "r²SCAN+rVV10", "program": "our DFT code", "energy_above_hull_meV_per_atom": 0, "magnetic_order": "none"}, "notes_on_the_results": {"notes": ["VASP then ran HSE06 on four of the defect's structures and on the perfect cell, with the atoms held. Those are the states that were stable in r²SCAN or might become so, with any other spin that lay lowest in PBEsol but that neither of the two could hold, and the hybrid hasn't tested any other charge. The valence-band top is the perfect cell's highest level, moved by HSE06's own step from its k-point to the true top, and the gap of 0.3 eV is HSE06's by our DFT code. The step from the perfect cell's highest filled level to the valence-band top is 0.70 eV, by two HSE06 runs in our DFT code on r²SCAN+rVV10's structures: the perfect supercell at its one k-point, and the crystal's own cell on a k-mesh. Having only one k-point shifts that level, usually downwards through the exact exchange, and counting the step from it cancels that error.", "The defect is neutral at every Fermi level, with no level found in the gap. No positive state was found to be stable in the gap (though the crossing (+1/0) lies only 0.05 eV inside the valence band). No negative state was found to be stable in the gap (though the crossing (0/−1) lies only 0.11 eV inside the conduction band).", "Counting from the valence-band top, the study from r²SCAN+rVV10's energies, in the same gap, has (+1/0) at 0.10 eV.", "At a charge of 0, with one unpaired electron and 76% of the atoms' spin on one Mo, it has 7 S at 2.43 to 2.55 Å, where Ta had 7 S at 2.48 to 2.60 Å.", "Where Mo has a partly filled d or f shell, its levels are less sure, since its structures and spins come from semilocal functionals, and a hybrid too can misplace such a shell. At a charge of −1 the extra electrons spread widely from each of the search's usual starting structures that settled in PBEsol, whose conduction band lies too low. A DX centre isn't ruled out.", "The remaining notes are on the crystal's structure and ground state.", "The ground state's bands, in r²SCAN+rVV10, touch or overlap only slightly, and that functional can close a real gap."]}, "run_times": {"this_property": ["Our DFT code, r²SCAN single point (9 atoms, 54 k-points): 6 s on 4 vCPUs (AMD EPYC).", "Our DFT code, r²SCAN single point (9 atoms, 525 k-points): 9 s on 16 vCPUs (AMD EPYC).", "Our DFT code, r²SCAN single point with band energies, 3 runs (9 atoms, 288 k-points): from 7 s (bands at 63 k-points) to 29 s (bands at 1,215 k-points) on 16 vCPUs, summing to 50 s.", "Our DFT code, r²SCAN single point with band energies (9 atoms, 288 k-points, bands at 25 k-points): 15 s on 4 vCPUs (AMD EPYC).", "Our DFT code, HSE06 single point with band energies, 3 runs (9 atoms, 108 k-points): from 2.1 min (bands at 6 k-points) to 2.4 min (bands at 11 k-points) on 16 vCPUs (AMD EPYC), summing to 6.8 min.", "Our DFT code, HSE06 single point (9 atoms, 108 k-points): 93 s on 16 vCPUs (AMD EPYC).", "Our DFT code, r²SCAN single point with band energies (9 atoms, 108 k-points, bands at 4 k-points): 9 s on 4 vCPUs (AMD EPYC).", "Our DFT code, r²SCAN DFPT permittivity and Born charges with their ground state, stopped by an error (9 atoms, 54 k-points): 70 s on 16 vCPUs (AMD EPYC).", "Our DFT code, HSE06 DFPT permittivity and Born charges with their ground state (9 atoms, 54 k-points): 29 min on 16 vCPUs (AMD EPYC).", "Our DFT code, r²SCAN DFPT Γ-point phonons with their ground state (9 atoms, 54 k-points): 3.5 min on 16 vCPUs (AMD EPYC).", "pydefect, finite-size charge corrections, 19 runs: 2 to 5 s each on 4 vCPUs, summing to 57 s.", "Our DFT code, HSE06 single point of the perfect supercell for the step to the valence-band top (54 atoms, 1 k-point): 24 s on 16 vCPUs (Intel Xeon).", "Our DFT code, HSE06 single point with band edges for the step to the valence-band top (9 atoms, 120 k-points): 39 s on 16 vCPUs (Intel Xeon).", "Its runs, timed or not, include those on the perfect crystal, and the semilocal search for the defect's structures."]}}